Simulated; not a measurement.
{"formula": "Sr2MgAg4Al3", "space_group": "P-4m2", "property": "Bader charges", "method": {"name": "r²SCAN, with Bader's analysis of the density", "program": "our DFT code", "known_error": "In our tests on over 100 crystals, our DFT code's and VASP's mean charges of an element differed by 0.01 e in the median, and by about 0.3 e at most, in perchlorates, where our DFT code's match a calculation with all the electrons."}, "notes": ["Sites are numbered by element in the order of the structure's list, and are given only where an element's atoms differ by 0.05 e or more.", "A Bader charge is not an oxidation state: in a salt it's usually smaller, and in an alloy it also counts how the atoms share the space.", "Our own script averages the atoms' charges, and gives any maximum of the density on a bond between two like atoms of a non-metal or metalloid to those atoms.", "Electrons between the atoms, as in an electride, count as an atom's unless the density has a maximum there."], "structure": {"cell": {"a": 4.561, "c": 10.92}, "sites": [["Sr", "2g", 0, 0.5, 0.2585], ["Mg", "1a", 0, 0, 0], ["Ag", "1c", 0.5, 0.5, 0.5], ["Ag", "1d", 0, 0, 0.5], ["Ag", "2g", 0, 0.5, 0.8609], ["Al", "1b", 0.5, 0.5, 0], ["Al", "2g", 0, 0.5, 0.6205]], "relaxed_in": "r²SCAN", "starting_structure": "a calculated one from the Alexandria database"}, "values": {"mean_charges_e": {"Sr": 1.39, "Mg": 1.41, "Ag": -1.58, "Al": 0.71}, "charges_of_unlike_sites_e": {"Ag1": -1.28, "Ag2": -1.27, "Ag3": -1.88, "Al1": 0.36, "Al2": 0.88}, "mean_basin_volumes_Å3": {"Sr": 20.0, "Mg": 8.3, "Ag": 31.9, "Al": 17.1}}, "ground_state": {"method": "r²SCAN", "program": "our DFT code", "energy_above_hull_meV_per_atom": 38, "magnetic_order": "none"}, "run_times": {"this_property": ["Our DFT code, r²SCAN single point with Bader charges (10 atoms, 384 k-points): 39 s on 4 vCPUs (AMD EPYC)."]}}